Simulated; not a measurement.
{"formula": "MnAu4Al", "space_group": "C2/m", "property": "magnetic moments under pressure", "method": {"name": "r²SCAN, from cells of slightly less and more volume with the shape and atoms relaxed, at 0 K", "program": "dft", "known_error": "In our tests of r²SCAN on three strongly magnetic metals, the net moment's fall with pressure was within 12% of the measured one in two of them, but three times too small in YFe₂, and in 29 crystals whose d ln m/d ln V was 1 or more, another meta-GGA found no magnetic order in half, and typically differed by a factor of two in the rest."}, "notes": ["The values leave out spin–orbit coupling.", "The remaining notes are on the crystal's structure and ground state.", "A non-collinear magnetic order, of which none was calculated, may be lower.", "r²SCAN can give a metal moments that are too large, or that the real one lacks, and can choose the wrong order."], "values": {"log_moment_slope_with_log_volume": 0.33, "hydrostatic_bulk_modulus_GPa": 137}, "structure": {"cell": {"a": 9.485, "b": 3.372, "c": 6.661, "beta": 110.95}, "sites": [["Mn", "2a", 0, 0, 0], ["Au", "4i", 0.3354, 0, 0.1761], ["Au", "4i", 0.3487, 0, 0.6644], ["Al", "2c", 0, 0, 0.5]], "relaxed_in": "r²SCAN", "starting_structure": "a guess, made by putting other elements into another crystal's structure, and relaxing or resizing it with learned potentials"}, "ground_state": {"method": "r²SCAN", "program": "dft", "energy_above_hull_meV_per_atom": 0, "magnetic_order": "antiferromagnetic"}, "notes_on_the_results": {"notes": ["With 2% less and more volume (steps of 0.02 in ln V), and the shape and atoms relaxed, in the same magnetic order, the pressure changes by +2.89 and −2.59 GPa, which is a bulk modulus of 137 GPa. Each 1% of volume changes a by 0.24%, b by 0.31% and c by 0.50%, and the angles too.", "The integral of the spin density's size, which is 0.80 μB per atom, changes by −0.66% when squeezed and by +0.64% when stretched, so d ln m/d ln V is 0.33."]}, "run_times": {"this_property": ["r²SCAN relaxation in a fixed cell, 9 runs (12 atoms, 480 k-points, spin-polarised): from 23 s (2 steps) to 66 s (4 steps) on 16 vCPUs, summing to 5.8 min."]}}